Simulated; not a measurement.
{"formula": "CaV2O6", "space_group": "C2/m", "property": "point defect", "of": {"defect": "interstitial Ca"}, "method": {"name": "r²SCAN supercell at one k-point, searched from several starting structures in PBEsol, relaxed in VASP, given its energies by single points in our DFT code, corrected for its size, and set against HSE06's band edges", "program": "VASP 6.6.1 for the supercells' structures, with our DFT code for their energies, our DFT code for the band edges and the permittivity, and pydefect 0.10.1 for the correction", "known_error": "This sort of defect wasn't checked systematically, but donors' levels deeper than 0.1 eV were 0.4 eV from measured ones on average, and anion vacancies' 0.6 eV; formation energies were 0.5 eV off for Schottky and Frenkel pairs, nearly all in halides, and a like calculation of neutral oxygen vacancies was 0.8 eV off. All those tests but the oxygen vacancies' had VASP's energies for the supercells, and not our DFT code's. The cells weren't relaxed again in our DFT code, which would usually change the energies only slightly. A capture's relaxation and emission peak are more sensitive to that."}, "notes": ["Charges from +2 to 0 were calculated, in a supercell of 54 atoms whose images lie 9.5 Å apart. There, at one mean-value k-point, away from Γ, VASP relaxed six defect structures with PBEsol, and then, with r²SCAN, the best at each charge that the defect held. A relaxation stops, often at its first step in the second functional, once it is predicted to gain under 4 meV more in the first or 8 meV in the second, and that gain is counted. One that runs out of steps may have up to 50 meV left. The size correction (after Kumagai and Oba) uses a static permittivity of 7.4 to 17.5 by axis.", "Only its likeliest places were calculated, so a lower one may have been missed. Only the nearest neighbours are listed, so longer bonds may be left out. In such a compound of V, HSE06's gap may be too wide as well as too narrow, and the levels' depths err with it. The edges' error also passes into the formation energies of charged states, and of those with a shallow or localised carrier.", "The remaining notes are on the crystal's structure and ground state.", "A crystal with this formula and space group has been made, but this one began from another, predicted structure, and needn't have the same arrangement of atoms.", "In our tests on thirteen oxides of pentavalent V, the gap in r²SCAN was from 13% narrower than the measured one to 30% wider, and more often wider."], "caution": "Some of these results are doubtful; see the notes after them.", "structure": {"cell": {"a": 10.111, "b": 3.636, "c": 7.131, "beta": 103.51}, "sites": [["Ca", "2a", 0, 0, 0], ["V", "4i", 0.2362, 0, 0.6712], ["O", "4i", 0.0901, 0, 0.7282], ["O", "4i", 0.246, 0, 0.3964], ["O", "4i", 0.36, 0, 0.874]], "relaxed_in": "r²SCAN", "starting_structure": "a calculated one from the Alexandria database"}, "values": {"host_band_gap_eV": 4.51, "stable_charges": [2, 1, 0], "further_charges_may_be_stable": true, "transition_levels": [{"charges": "+2/+1", "above_valence_band_eV": 3.3, "below_conduction_band_eV": 1.21}, {"charges": "+1/0", "above_valence_band_eV": null, "below_conduction_band_eV": null}], "formation_energy_with_fermi_level_at_valence_band_top_eV": {"+2": -4.81, "+1": -1.51, "0": null}, "formation_energy_with_fermi_level_in_mid_gap_eV": -0.3, "growth_for_these_energies": {"favours_the_defect": "most", "chemical_potentials_from_elements_at_0_K_eV": {"Ca": -6.13}, "in_equilibrium_with": ["solid Ca₂V₂O₇ from the Materials Project", "solid V₆O₁₃ from the Materials Project"]}, "opposite_growth": {"chemical_potentials_from_elements_at_0_K_eV": {"Ca": -6.91}, "in_equilibrium_with": ["O₂ gas at 1000 K and 1 bar", "solid V₂O₅ from our own calculations"], "adds_to_formation_energy_eV": 0.78}, "unpaired_electrons": {"+2": 0, "+1": 1}, "capture_of_a_carrier": {"charge_before": 1, "captures": "hole", "zero_phonon_line_eV": 3.3, "relaxation_energy_eV": 0.44, "mean_phonon_energy_meV": 84, "huang_rhys_factor": null, "classical_barrier_to_nonradiative_capture_eV": null, "emission_peak_if_radiative_eV": 2.86, "emission_width_at_300_K_eV": 0.47}}, "ground_state": {"method": "r²SCAN", "program": "our DFT code", "energy_above_hull_meV_per_atom": 0, "magnetic_order": "none"}, "notes_on_the_results": {"notes": ["Aligned by the mean electrostatic potential, HSE06's valence-band top lies 0.72 eV below r²SCAN's, and its conduction-band bottom 0.63 eV above r²SCAN's, whose gap is 3.16 eV with the supercell's settings. Unless it is said below, a deep level stays put while those edges move, so its depth changes by that edge's shift.", "The formation energies and levels are from single points in our DFT code with r²SCAN, at the same k-point, on the structures that VASP relaxed: the perfect cell's and the defect's at charges of +2 and +1. The elements' energies are our DFT code's too, as the chemical potentials are. The structures, the spins, the orbitals that decide which states count, the band masses and the relaxation that follows a capture are VASP's. So are r²SCAN's own gap and band edges above, and the energy by which the perfect crystal traps a carrier, which therefore compares only roughly with the energies here.", "The level (+1/0) isn't given: a further electron may well be held like the one before it, but this method can't show how deeply. It isn't known whether the defect can turn negative.", "At a charge of +2, it has 8 O at 2.37 to 2.74 Å. At a charge of +1, with one unpaired electron and 78% of the atoms' spin on four V, it has 8 O at 2.36 to 2.73 Å.", "From its element at 0 K, whatever else that would form, it costs 6.13 eV less.", "At a charge of +1 the defect can capture a hole from the valence-band top, which frees 3.30 eV. The atoms then move, by 0.6 amu^½ Å in mass-weighted distance, and give 0.44 eV to phonons, so the emission peaks at 2.86 eV. Of that relaxation, 0.32 eV is the correction for the cell's size, mostly for the ions' polarisation beyond it. The motion and its forces are only those within the cell. By the forces that set off that motion, the phonons' mean energy is 84 meV. That makes the band 0.45 eV wide at half its height in the cold, and 0.47 eV at 300 K. The classical barrier to capture and the Huang–Rhys factor are too sensitive to the small forces that were left on the initial structure to be given. Any error in HSE06's gap passes into these energies. Stiff modes rule the phonons' mean energy, so a Huang–Rhys factor made from it would be a lower bound. The hole is taken from its band's edge, though by this method it first traps itself in this crystal, by 0.50 eV, which would lower the zero-phonon line by as much. In our tests in GaN, this method's emission peaks were 0.15 to 0.9 eV too low.", "These numbers aren't settled, and are only for information. With the Fermi level at the valence-band top, the formation energy came out at 2.77 eV or less at a charge of 0. A bound isn't a run's energy, but that of the next charge with a weakly bound carrier added.", "O₂ is taken as no richer than at 1000 K and 1 bar, and all else is at 0 K. With the Fermi level less than 2.40 eV above the valence-band top its energy is below zero, so it would form until it had pushed the Fermi level back."]}, "run_times": {"this_property": ["Our DFT code, r²SCAN single point (9 atoms, 100 k-points): 7 s on 4 vCPUs (AMD EPYC).", "Our DFT code, HSE06 single point with band energies (9 atoms, 50 k-points, bands at 4 k-points): 43 s on 16 vCPUs (AMD EPYC).", "Our DFT code, r²SCAN single point with band energies (9 atoms, 162 k-points, bands at 4 k-points): 7 s on 4 vCPUs (AMD EPYC).", "Our DFT code, r²SCAN DFPT Γ-point phonons, permittivity and Born charges with their ground state (9 atoms, 100 k-points, further k-points of its own for the field's response): 17 s on 16 vCPUs (AMD EPYC).", "pydefect, finite-size charge corrections, 8 runs: 2 s each on 4 vCPUs, summing to 16 s.", "Our DFT code, r²SCAN single point, 3 runs (1 k-point): from 12 s (55 atoms, charged cell) to 45 s (55 atoms, spin-polarised, charged cell) on 4 vCPUs (Intel Xeon), summing to 79 s.", "Its runs, timed or not, include those on the perfect crystal, and any on an element, but not those behind its hull of competing phases."]}}